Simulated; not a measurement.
{"formula": "ScRh3As2", "space_group": "C2/m", "property": "relaxed structure and formation energy", "method": {"name": "r²SCAN", "program": "dft", "known_error": "On compounds other than oxides and halides in our tests, it missed measured formation enthalpies by 0.06 eV per atom and volumes by 1.6% on average. Its competing phases and elements may have used any of our builds. Put on one zero, their energies agreed within 0.13 meV per atom in nine of ten, but about one magnetic run in fifty ended in another state."}, "notes": ["A learned potential took the relaxation's first steps, and DFT finished it. No distortion of lower symmetry was looked for, except any that an order of spins or orbitals brings, so the crystal may be unstable against one.", "The hull is built from a list of measured and predicted phases of these elements, in the same method. Most of those were relaxed by a learned potential and then loosely by DFT, which in a few left the potential's cell as it was.", "In our tests the cohesive energies of 22 transition metals missed by 0.4 eV per atom on average, and a compound carries its elements' errors in proportion.", "The states at the Fermi level are averaged over about 0.1 eV.", "A label such as Sc1 counts that element's sites, in the structure's order.", "The formation energy is relative to hcp Sc (ferromagnetic in r²SCAN, unlike the real metal; the moments lower that metal by about 40 meV per Sc atom), fcc Rh and black As (not its usual form).", "Our list of phases has no other structure of this formula, so none was compared."], "structure": {"cell": {"a": 16.289, "b": 3.883, "c": 9.57, "beta": 107.81}, "sites": [["Sc", "2a", 0, 0, 0], ["Sc", "4i", 0.1494, 0, 0.6901], ["Rh", "2d", 0, 0.5, 0.5], ["Rh", "4i", 0.0368, 0, 0.3202], ["Rh", "4i", 0.2181, 0, 0.3907], ["Rh", "4i", 0.3175, 0, 0.0477], ["Rh", "4i", 0.3862, 0, 0.8081], ["As", "4i", 0.1924, 0, 0.1281], ["As", "4i", 0.362, 0, 0.5427], ["As", "4i", 0.4554, 0, 0.2162]], "relaxed_in": "r²SCAN", "before_relaxation": {"source": "a calculated one from the Alexandria database", "space_group": "C2/m", "cell": {"a": 16.459, "b": 3.913, "c": 9.64, "beta": 107.99}, "sites": [["Sc", "2a", 0, 0, 0], ["Sc", "4i", 0.1483, 0, 0.6864], ["Rh", "2d", 0, 0.5, 0.5], ["Rh", "4i", 0.0368, 0, 0.3208], ["Rh", "4i", 0.218, 0, 0.3899], ["Rh", "4i", 0.317, 0, 0.0469], ["Rh", "4i", 0.3872, 0, 0.8099], ["As", "4i", 0.1917, 0, 0.1267], ["As", "4i", 0.362, 0, 0.5434], ["As", "4i", 0.4549, 0, 0.2159]]}}, "values": {"formation_energy_eV_per_atom": -0.819, "energy_above_hull_meV_per_atom": 55, "cohesive_energy_eV_per_atom": 5.17, "band_gap_eV": 0.0, "states_at_fermi_level_per_eV_per_atom": 0.32, "unenhanced_sommerfeld_coefficient_mJ_per_K2_per_mol_of_atoms": 0.75, "density_g_per_cm3": 8.71, "volume_Å3_per_atom": 16.01, "magnetic_order": "none", "dimensions_of_bonding": 3, "is_polar": false, "nearest_neighbours_Å": {"Rh–As": 2.33, "Sc–As": 2.9, "Sc–Rh": 2.91}, "neighbours": {"Sc1": "6 Rh (4 at 2.91 and 2 at 2.94 Å) and 6 As (2 at 3.00 and 4 at 3.08 Å) [ScAs₆ octahedron, angles 78 to 102°]", "Sc2": "6 As (2 at 2.90, 2 at 2.92 and 2 at 3.27 Å) and 9 Rh at 3.00 to 3.45 Å [ScAs₆ trigonal prism]", "Rh1": "4 As (2 at 2.41 and 2 at 2.59 Å), 4 Rh at 2.78 Å and 4 Sc at 3.21 Å", "Rh2 and Rh5": "4 As at 2.39 to 2.66 Å, 5 Rh at 2.78 to 2.88 Å and 2 Sc at 2.91 to 3.00 Å", "Rh3": "4 As (1 at 2.35, 1 at 2.42 and 2 at 2.53 Å), 5 Rh (2 at 2.81, 1 at 2.82 and 2 at 2.88 Å) and 3 Sc (2 at 3.17 and 1 at 3.38 Å) [RhAs₄ tetrahedron, angles 100 to 118°]", "Rh4": "4 As (1 at 2.33, 1 at 2.39 and 2 at 2.54 Å), 3 Rh (1 at 2.84 and 2 at 2.86 Å) and 2 Sc at 3.09 Å [RhAs₄ tetrahedron, angles 100 to 121°]", "As1": "6 Rh at 2.39 to 2.54 Å and 3 Sc (1 at 3.00 and 2 at 3.27 Å)", "As2": "7 Rh at 2.35 to 2.62 Å and 2 Sc at 2.92 Å", "As3": "5 Rh at 2.33 to 2.66 Å and 4 Sc (2 at 2.90 and 2 at 3.08 Å)"}, "shortest_distances_of_other_pairs_Å": {"Sc–Sc": 3.88}, "lowest_mixture_of_other_formulas": [{"formula": "Sc4Rh7As6", "space_group": "Im-3m", "share_of_atoms": 0.644, "formation_energy_eV_per_atom": -1.035, "structure_is_from": "Alexandria"}, {"formula": "Rh2As", "space_group": "Fm-3m", "share_of_atoms": 0.295, "formation_energy_eV_per_atom": -0.525, "structure_is_from": "the Materials Project"}, {"formula": "Sc2Rh5As", "space_group": "Pbam", "share_of_atoms": 0.061, "formation_energy_eV_per_atom": -0.863, "structure_is_from": "Alexandria"}], "energy_above_that_mixture_meV_per_atom": 55}, "notes_on_the_results": {"notes": ["Through its 6 As, Sc1 shares edges with 4 Sc and 10 Rh, and corners with 8 Sc (Sc–As–Sc 141 to 156°) and 12 Rh. Through its 6 As, Sc2 shares faces with 2 Sc, edges with 1 Sc and 11 Rh, and corners with 4 Sc (Sc–As–Sc 141 to 156°) and 14 Rh. Through its 4 As, each Rh shares edges with 3 to 5 Sc and 3 to 7 Rh, and corners with 3 to 6 Sc and 6 to 13 Rh (Rh–As–Rh 100 to 145°).", "No lower state came from starting with parallel spins."]}, "run_times": {"relaxation_and_ground_state": ["The learned potential PET-MAD, first guess at the structure, which DFT may not use (18 atoms): 10 s on 4 vCPUs (AMD EPYC).", "r²SCAN single point (18 atoms, 36 k-points, spin-polarised): 65 s on 4 vCPUs (Intel Xeon).", "r²SCAN single point, 4 runs (18 atoms): from 12 s (120 k-points, light settings) to 32 s (360 k-points) on 16 vCPUs (Intel Xeon), summing to 80 s.", "r²SCAN relaxation (18 atoms, 144 k-points, 7 steps): 35 s on 16 vCPUs (Intel Xeon).", "r²SCAN single point with band energies (18 atoms, 180 k-points, bands at 268 k-points): 54 s on 16 vCPUs (Intel Xeon).", "Together these used 50 vCPU-minutes."]}}